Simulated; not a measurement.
{"formula": "Li4PtTiO6", "space_group": "C2", "property": "relaxed structure and formation energy", "method": {"name": "r²SCAN", "program": "dft", "known_error": "On oxides and halides in our tests, it missed measured formation enthalpies by 0.07 eV per atom and volumes by 1% on average. Its competing phases and elements may have used any of our builds. Put on one zero, their energies agreed within 0.13 meV per atom in nine of ten, but about one magnetic run in fifty ended in another state."}, "notes": ["A learned potential took the relaxation's first steps, and DFT finished it. No distortion of lower symmetry was looked for, except any that an order of spins or orbitals brings, so the crystal may be unstable against one.", "The values with spin–orbit coupling rest on a further run, with no atom moved. All the others leave it out.", "The hull is built from a list of measured and predicted phases of these elements, in the same method. Most of those were relaxed by a learned potential and then loosely by DFT, which in a few left the potential's cell as it was.", "In our tests the cohesive energies of 22 transition metals missed by 0.4 eV per atom on average, and a compound carries its elements' errors in proportion.", "A label such as Li1 counts that element's sites, in the structure's order.", "The formation energy is relative to bcc Li, fcc Pt, ω-Ti (lower in r²SCAN than its usual form) and O₂ molecules.", "Our list of phases has no other structure of this formula, so none was compared.", "In our tests on compounds of Rh, Ir, Pd, Pt or Au with oxygen or a halogen, the gap in r²SCAN was typically 30 to 50% narrower than HSE06's, which may itself be too wide."], "structure": {"cell": {"a": 5.071, "b": 8.776, "c": 5.113, "beta": 109.34}, "sites": [["Li", "2a", 0, 0, 0], ["Li", "2a", 0, 0.319, 0], ["Li", "2a", 0, 0.6524, 0], ["Li", "2b", 0, 0.1582, 0.5], ["Pt", "2b", 0, 0.4911, 0.5], ["Ti", "2b", 0, 0.825, 0.5], ["O", "4c", 0.2307, 0.662, 0.7358], ["O", "4c", 0.2421, 0.8295, 0.2679], ["O", "4c", 0.2455, 0.9815, 0.7336]], "relaxed_in": "r²SCAN", "before_relaxation": {"source": "a calculated one from the Open Quantum Materials Database", "space_group": "C2", "cell": {"a": 5.075, "b": 8.772, "c": 5.119, "beta": 109.47}, "sites": [["Li", "2a", 0, 0, 0], ["Li", "2a", 0, 0.3199, 0], ["Li", "2a", 0, 0.6569, 0], ["Li", "2b", 0, 0.1591, 0.5], ["Pt", "2b", 0, 0.4921, 0.5], ["Ti", "2b", 0, 0.8262, 0.5], ["O", "4c", 0.2349, 0.6633, 0.7398], ["O", "4c", 0.2411, 0.8295, 0.2636], ["O", "4c", 0.2461, 0.9841, 0.7374]]}}, "values": {"formation_energy_eV_per_atom": -2.168, "energy_above_hull_meV_per_atom": 15, "cohesive_energy_eV_per_atom": 4.98, "band_gap_eV": 2.63, "gap_is_direct": false, "least_direct_gap_eV": 2.8, "density_g_per_cm3": 5.67, "volume_Å3_per_atom": 8.95, "magnetic_order": "none", "formation_energy_with_spin_orbit_eV_per_atom": -2.175, "band_gap_with_spin_orbit_eV": 2.55, "least_direct_gap_with_spin_orbit_eV": 2.61, "dimensions_of_bonding": 3, "is_polar": true, "nearest_neighbours_Å": {"Ti–O": 1.97, "Pt–O": 2.03, "Li–O": 2.06}, "neighbours": {"Li1, Li2 and Li3": "6 O at 2.06 to 2.19 Å [LiO₆ octahedron, angles 83 to 97°]", "Li4": "6 O (2 at 2.09 and 4 at 2.10 Å) [LiO₆ octahedron, angles 85 to 94°]", "Pt": "6 O at 2.03 Å [PtO₆ octahedron, angles 84 to 92°]", "Ti": "6 O (4 at 1.97 and 2 at 1.98 Å) [TiO₆ octahedron]", "O1, O2 and O3": "1 Ti at 1.97 to 1.98 Å, 1 Pt at 2.03 Å and 4 Li at 2.06 to 2.19 Å"}, "shortest_distances_of_other_pairs_Å": {"Li–Li": 2.8, "Li–Pt": 2.92, "Li–Ti": 2.92, "Pt–Ti": 2.92}, "lowest_mixture_of_other_formulas": [{"formula": "Li2PtO3", "space_group": "C2", "share_of_atoms": 0.5, "formation_energy_eV_per_atom": -1.495, "structure_is_from": "the Materials Project"}, {"formula": "Li2TiO3", "space_group": "C2/c", "share_of_atoms": 0.5, "formation_energy_eV_per_atom": -2.871, "structure_is_from": "the Materials Project"}], "energy_above_that_mixture_meV_per_atom": 15}, "notes_on_the_results": {"notes": ["Through their 6 O, Li1 to Li3 each share edges with 8 Li, 2 Pt and 2 Ti, and corners with 2 Li (Li–O–Li 174°), 2 Pt and 2 Ti. Through its 6 O, Li4 shares edges with 6 Li, 3 Pt and 3 Ti, and corners with 6 Li (Li–O–Li 174°). Through its 6 O, Pt shares edges with 9 Li and 3 Ti, and corners with 6 Li. Through its 6 O, Ti shares edges with 9 Li and 3 Pt, and corners with 6 Li.", "No moments survive from a start with parallel spins.", "The band gap is indirect, from the zone-boundary point k = (0, 1, 0) to a point near k = (0.25, 1, 0.29). The least direct gap lies at a point near k = (0.25, 1, −0.04). Here k is in the reciprocal axes of the conventional cell."]}, "run_times": {"relaxation_and_ground_state": ["The learned potential PET-MAD, first guess at the structure, which DFT may not use (12 atoms): 13 s on 4 vCPUs (AMD EPYC).", "r²SCAN single point, 3 runs (12 atoms): from 4 s (63 k-points) to 20 s (360 k-points) on 4 vCPUs, summing to 34 s.", "r²SCAN relaxation (12 atoms, 84 k-points, 6 steps): 22 s on 4 vCPUs (Intel Xeon).", "r²SCAN single point with band energies, 3 runs (12 atoms, 84 k-points): from 5 s (bands at 17 k-points) to 15 s (bands at 52 k-points) on 4 vCPUs, summing to 29 s.", "r²SCAN+SOC single point with band energies (12 atoms, 63 k-points, bands at 13 k-points): 13 s on 16 vCPUs (Intel Xeon).", "Together these used 10 vCPU-minutes."]}}